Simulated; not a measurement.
{"formula": "CsAgUTe3", "space_group": "Cmcm", "property": "magnetic ordering temperature, exchange couplings and magnons", "method": {"name": "r²SCAN linear response, with a classical Monte Carlo", "program": "The DFT code and UppASD 6.0.2", "known_error": "Our tests had too few crystals with such spins to give its error."}, "notes": ["These values belong to the calculated collinear order, which may well not be the real one, and another order would have others.", "The spins are turned slightly, with all the electrons free to relax, and the energy is mapped on E = −Σ J e·e over pairs of unit vectors, so a positive J favours parallel spins.", "The response is on a k-mesh of 45 points, with 252 empty bands and a smearing of 0.05 eV.", "The Curie–Weiss temperature is much rougher than an ordering temperature, and can have the wrong sign where couplings compete.", "With the same couplings, quantum spins S would have mean-field and Curie–Weiss temperatures (S + 1)/S times as large as these classical ones.", "The remaining notes are on the crystal's structure and ground state.", "A partly filled 5f shell has several states in r²SCAN, and a calculation can end in one that is up to 0.1 eV per atom above the lowest, with another gap and another ranking of the magnetic orders.", "The ground state's moments on uranium are the spins alone, without the orbital moments that spin–orbit coupling brings. The real moments on uranium, and their order, may be quite different, or they may vanish.", "With moments on an open 5f shell, the gap in r²SCAN+rVV10 was typically one to two thirds of HSE06's in our tests, both without spin–orbit coupling, which may narrow them.", "With spin–orbit coupling a gap in r²SCAN+rVV10 is usually too narrow, so it needn't be nearer the real one than the gap without.", "r²SCAN+rVV10 can choose the wrong magnetic order, or give one to a crystal that really has none."], "caution": "Some of these results are doubtful; see the notes after them.", "structure": {"cell": {"a": 4.455, "b": 16.588, "c": 11.584}, "sites": [["Cs", "4c", 0, 0.2522, 0.25], ["Ag", "4c", 0, 0.5405, 0.25], ["U", "4a", 0, 0, 0], ["Te", "4c", 0, 0.938, 0.25], ["Te", "8f", 0, 0.3738, 0.5452]], "relaxed_in": "r²SCAN+rVV10", "starting_structure": "a calculated one from the Open Quantum Materials Database"}, "values": {"neel_temperature_K": null}, "ground_state": {"method": "r²SCAN+rVV10", "program": "dft", "energy_above_hull_meV_per_atom": 0, "magnetic_order": "antiferromagnetic"}, "notes_on_the_results": {"notes": ["Because of the f moments of U, none of the figures below is given as a value.", "In this calculation it is an insulator. Its spins are U 2.04 μB, with what they induce around them. Spin–orbit coupling is left out, and the functional describes the f moments of U badly, so what follows may be far from the truth.", "The chief couplings in meV, each with the first atom's number of such neighbours and how their spins lie: U–U −3.33 (2 at 4.46 Å, opposed), +2.98 (2 at 5.79 Å, parallel), −0.10 (4 at 7.31 Å, opposed), −1.28 (2 at 8.91 Å, parallel), −0.05 (4 at 10.65 Å, half opposed).", "All of one atom's couplings add up to: U +10.9 meV. In such a sum each counts as positive where it favours this order. The model fades them out between 7 and 14 Å, and each sum is of the faded ones, though the chief couplings are given whole. In the model, parallel spins lie 7.2 meV per spin above this order, with the structure held.", "Cooled in UppASD, the model ends in a spiral or canted state, 0.07 meV per spin below this order. That gain is 1.2% of the cooled state's energy. In that state the U–U pairs at 4.46 Å that are opposed in this order have a mean cosine of −0.84, and the U–U pairs at 8.91 Å that are parallel in this order have a mean cosine of +0.42.", "In a classical Monte Carlo (UppASD) the cooled state orders at 11 K, against 43 K in mean field. That state isn't the collinear order that was calculated. In one direction its order has next to no stiffness, since its layers or chains are hardly coupled or since couplings cancel, and a lone layer or chain of such spins never quite orders. So the Monte Carlo's figure is only an estimate: the temperature at which the order spreads across the finite sample that was simulated, or across one of its layers. Whether and where the real crystal orders would depend on its anisotropy and on quantum fluctuations, which are left out. The Curie–Weiss temperature is −13 K.", "In our tests this response put near neighbours' couplings up to about 4 meV too far in favour of the order that it started from. With couplings as weak as these, that can decide whether the order is stable, and raise its temperature and its magnons' energies and speeds.", "The remaining notes are on the crystal's structure and ground state.", "The ground state's band edges weren't searched for again with spin–orbit coupling, so its gap with that may be too wide."]}, "run_times": {"this_property": ["r²SCAN single point (24 atoms, 20 k-points, spin-polarised, light settings): 3.8 min on 16 vCPUs (AMD EPYC).", "r²SCAN single point with exchange couplings (24 atoms, 45 k-points, spin-polarised): 33 min on 32 vCPUs (Intel Xeon).", "UppASD, classical Heisenberg Monte Carlo temperature scan with the model's ground state (4 spins and 100 couplings per cell, supercells of some thousands of spins): 26 s on 16 vCPUs (Intel Xeon).", "Together these used 19 vCPU-hours."]}}